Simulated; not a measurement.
{"formula": "AgPaCl6", "space_group": "C2/m", "property": "band gap", "method": {"name": "HSE06, without phonons or spin–orbit coupling, but for the values that name the coupling", "program": "dft", "known_error": "In our three tests on gaps that end in an empty f level, HSE06 without spin–orbit coupling lay 0 to 1.1 eV above the measured optical gap."}, "notes": ["The change that spin–orbit coupling makes to the gap is from HSE06 made self-consistent with it.", "Coordinates of k are in the reciprocal axes of the conventional cell.", "The remaining notes are on the crystal's structure and ground state.", "Few compounds of Pa have been made, so a missing competing phase is likelier than usual."], "structure": {"cell": {"a": 6.542, "b": 11.027, "c": 6.459, "beta": 109.96}, "sites": [["Ag", "2a", 0, 0, 0], ["Pa", "2d", 0, 0.5, 0.5], ["Cl", "4i", 0.2562, 0, 0.7328], ["Cl", "8j", 0.2342, 0.3327, 0.7456]], "relaxed_in": "r²SCAN+rVV10", "starting_structure": "a calculated one from the Open Quantum Materials Database"}, "values": {"band_gap_eV": 2.98, "gap_type": "direct", "valence_top_at": "zone-boundary point k = (0, 1, 0)", "conduction_bottom_at": "zone-boundary point k = (0, 1, 0)", "least_direct_gap_eV": 2.98, "band_gap_with_spin_orbit_eV": 2.78, "least_direct_gap_with_spin_orbit_eV": 2.78}, "ground_state": {"method": "r²SCAN+rVV10", "program": "dft", "energy_above_hull_meV_per_atom": 0, "band_gap_eV": 1.6, "band_gap_with_spin_orbit_eV": 1.43, "magnetic_order": "none"}, "run_times": {"this_property": ["HSE06 single point with band energies, 2 runs (8 atoms): 17 s (3×3×3 k-mesh, bands at 1 k-point) and 2.0 min (36 k-points, bands at 5 k-points) on 16 vCPUs.", "HSE06+SOC single point with band energies (8 atoms, 3×3×3 k-mesh, bands at 1 k-point): 1.7 min on 16 vCPUs (Intel Xeon 6975P-C).", "Together these used 63 vCPU-minutes."]}}